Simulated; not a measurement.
{"formula": "Y8CuTe4Se3", "space_group": "R-3m", "property": "relaxed structure and formation energy", "method": {"name": "r²SCAN+rVV10", "program": "dft"}, "notes": ["A learned potential took the relaxation's first steps, and DFT finished it. No distortion of lower symmetry was looked for, except any that an order of spins or orbitals brings, so the crystal may be unstable against one.", "The values with spin–orbit coupling rest on a further run, with no atom moved. All the others leave it out.", "The hull is built from a list of measured and predicted phases of these elements, in the same method. Most of those were relaxed by a learned potential and then loosely by DFT, which in a few left the potential's cell as it was.", "In our tests the cohesive energies of 22 transition metals missed by 0.4 eV per atom on average, and a compound carries its elements' errors in proportion.", "The states at the Fermi level are averaged over about 0.1 eV.", "A label such as Y1 counts that element's sites, in the structure's order.", "The formation energy is relative to hcp Y (ferromagnetic in r²SCAN+rVV10, unlike the real metal; the moments lower that metal by about 40 meV per Y atom), fcc Cu, trigonal Te and trigonal Se.", "Our list of phases has no other structure of this formula, so none was compared."], "values": {"formation_energy_eV_per_atom": -1.605, "energy_above_hull_meV_per_atom": 15, "cohesive_energy_eV_per_atom": 5.17, "band_gap_eV": 0.0, "states_at_fermi_level_per_eV_per_atom": 0.55, "unenhanced_sommerfeld_coefficient_mJ_per_K2_per_mol_of_atoms": 1.29, "density_g_per_cm3": 5.98, "volume_Å3_per_atom": 26.42, "magnetic_order": "none", "formation_energy_with_spin_orbit_eV_per_atom": -1.6, "band_gap_with_spin_orbit_eV": 0.0, "states_at_fermi_level_with_spin_orbit_per_eV_per_atom": 0.55, "dimensions_of_bonding": 3, "is_polar": false, "nearest_neighbours_Å": {"Y–Cu": 2.75, "Y–Se": 2.87, "Y–Te": 3.07}, "neighbours": {"Y1": "3 Se at 2.87 Å and 3 Te at 3.09 Å [YSe₃Te₃ octahedron, angles 85 to 93°]", "Y2": "1 Cu at 2.75 Å, 2 Se at 2.90 Å and 3 Te (2 at 3.07 and 1 at 3.22 Å)", "Cu": "6 Y at 2.75 Å [octahedron]", "Te1": "6 Y at 3.22 Å", "Te2": "6 Y (4 at 3.07 and 2 at 3.09 Å)", "Se": "6 Y (2 at 2.87 and 4 at 2.90 Å)"}, "shortest_distances_of_other_pairs_Å": {"Y–Y": 3.8}, "lowest_mixture_of_other_formulas": [{"formula": "Y6CuTe5", "space_group": "C2/m", "share_of_atoms": 0.45, "formation_energy_eV_per_atom": -1.382, "structure_is_from": "Alexandria"}, {"formula": "Y6CuSe5", "space_group": "C2/m", "share_of_atoms": 0.3, "formation_energy_eV_per_atom": -1.786, "structure_is_from": "Alexandria"}, {"formula": "Y2TeSe", "space_group": "P6_3/mmc", "share_of_atoms": 0.25, "formation_energy_eV_per_atom": -1.85, "structure_is_by_analogy": true}], "energy_above_that_mixture_meV_per_atom": 15}, "structure": {"cell": {"a": 8.351, "c": 21.004}, "sites": [["Y", "6c", 0, 0, 0.2591], ["Y", "18h", 0.1581, 0.8419, 0.0723], ["Cu", "3a", 0, 0, 0], ["Te", "3b", 0, 0, 0.5], ["Te", "9d", 0.5, 0, 0.5], ["Se", "9e", 0.5, 0, 0]], "relaxed_in": "r²SCAN+rVV10", "before_relaxation": {"source": "a calculated one from the Alexandria database", "space_group": "R-3m", "cell": {"a": 8.404, "c": 21.119}, "sites": [["Y", "6c", 0, 0, 0.26], ["Y", "18h", 0.1597, 0.8403, 0.0727], ["Cu", "3a", 0, 0, 0], ["Te", "3b", 0, 0, 0.5], ["Te", "9d", 0.5, 0, 0.5], ["Se", "9e", 0.5, 0, 0]]}}, "notes_on_the_results": {"notes": ["Through its 3 Te and 3 Se, Y1 shares edges with 12 Y, and corners with 6 Y (Y–Se/Te–Y 180°). Through its 3 Te and 2 Se, Y2 shares edges with 8 Y, and corners with 9 Y (Y–Se/Te–Y 80 to 180°). That count leaves out Cu.", "No lower state came from starting with parallel spins."], "on_the_method": {"known_error": "On compounds with a large volume per atom in our tests, it missed measured formation enthalpies by 0.06 eV per atom and volumes by 1.7% on average. Its competing phases and elements may have used any of our builds. Put on one zero, their energies agreed within 0.13 meV per atom in nine of ten, but about one magnetic run in fifty ended in another state."}}, "run_times": {"relaxation_and_ground_state": ["The learned potential PET-MAD, first guess at the structure, which DFT may not use (16 atoms): 10 s on 4 vCPUs (Intel Xeon).", "r²SCAN+rVV10 single point, 2 runs (16 atoms): 14 s (108 k-points, light settings) and 23 s (3×3×3 k-mesh, spin-polarised) on 4 vCPUs (AMD EPYC).", "r²SCAN+rVV10 single point, 3 runs (16 atoms): from 12 s (108 k-points, spin-polarised, light settings) to 20 s (8×8×8 k-mesh) on 16 vCPUs (AMD EPYC), summing to 45 s.", "r²SCAN+rVV10 relaxation (16 atoms, 98 k-points, 5 steps): 10 s on 16 vCPUs (AMD EPYC).", "r²SCAN+rVV10 single point with band energies (16 atoms, 5×5×5 k-mesh, bands at 65 k-points): 17 s on 16 vCPUs (AMD EPYC).", "r²SCAN+rVV10 single point with density of states (16 atoms, 4×4×4 k-mesh, 8×8×8 k-mesh for the density of states): 9 s on 16 vCPUs (AMD EPYC).", "r²SCAN+rVV10+SOC single point with density of states (16 atoms, 4×4×4 k-mesh, 8×8×8 k-mesh for the density of states): 23 s on 16 vCPUs (AMD EPYC).", "Together these used 31 vCPU-minutes."]}}